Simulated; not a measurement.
{"formula": "Ba3SrSi2O8", "space_group": "P-3m1", "property": "Bader charges", "method": {"name": "r²SCAN, with Bader's analysis of the density", "program": "our DFT code", "known_error": "In our tests on over 100 crystals, our DFT code's and VASP's mean charges of an element differed by 0.01 e in the median, and by about 0.3 e at most, in perchlorates, where our DFT code's match a calculation with all the electrons."}, "notes": ["Sites are numbered by element in the order of the structure's list, and are given only where an element's atoms differ by 0.05 e or more.", "A Bader charge is not an oxidation state: in a salt it's usually smaller, and in an alloy it also counts how the atoms share the space.", "Our own script averages the atoms' charges, and gives any maximum of the density on a bond between two like atoms of a non-metal or metalloid to those atoms.", "The remaining notes are on the crystal's structure and ground state.", "The gap in r²SCAN is typically 20 to 30% too narrow, by our tests."], "structure": {"cell": {"a": 5.871, "c": 7.515}, "sites": [["Ba", "1a", 0, 0, 0], ["Ba", "2d", "1/3", "2/3", 0.3234], ["Sr", "1b", 0, 0, 0.5], ["Si", "2d", "1/3", "2/3", 0.7869], ["O", "2d", "1/3", "2/3", 1.0009], ["O", "6i", 0.1833, 0.8167, 0.7046]], "relaxed_in": "r²SCAN", "starting_structure": "a calculated one, made by putting other elements into a structure from the Materials Project or the Crystallography Open Database and relaxing it with the learned potential PET-OMat"}, "values": {"mean_charges_e": {"Ba": 1.6, "Sr": 1.6, "Si": 3.29, "O": -1.62}, "charges_of_unlike_sites_e": {"Ba1": 1.65, "Ba2": 1.58}, "mean_basin_volumes_Å3": {"Ba": 24.4, "Sr": 15.1, "Si": 2.8, "O": 16.3}}, "ground_state": {"method": "r²SCAN", "program": "our DFT code", "energy_above_hull_meV_per_atom": 43, "magnetic_order": "none"}, "run_times": {"this_property": ["Our DFT code, r²SCAN single point with Bader charges (14 atoms, 240 k-points): 14 s on 4 vCPUs (AMD EPYC)."]}}